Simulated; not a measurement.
{"formula": "In4GeS3", "space_group": "Pmmn", "property": "optical response and colour of a metal", "method": {"name": "r²SCAN+rVV10", "program": "dft", "known_error": "In our tests on 21 metals, its reflectance near 633 nm missed the measured one by 4 percentage points in the median, but by 19 to 28 in copper, TiN and AuAl₂, and in an earlier test by 38 in VN."}, "notes": ["The spectrum is that of independent particles, without local fields or spin–orbit coupling. The free electrons' damping isn't calculated, but taken as 0.1 eV. The transitions between bands are smeared by 0.1 eV, and their lifetimes, which would smooth peaks and dips, are left out.", "A reflectance is a flat surface's at normal incidence, and the colour is that of its mirror reflection in daylight. They and ε are means over polarisations. The film is free-standing and has that mean ε, and the sunlight is AM1.5G. The sphere is far smaller than the wavelength, and a value for a range is a mean over photon energy.", "The lowest plasmon is taken as the first energy at which ε₁ rises through zero with an ε₂ under 2, or under 5 if that zero is sharp. The strongest peak of energy loss can lie far higher. Over 8 eV ε₁ often grazes zero, so the plasmon can be many eV wide, and another zero could have counted. Its energy hasn't been tested against measurement."], "structure": {"origin_choice": 2, "cell": {"a": 5.562, "b": 8.471, "c": 8.628}, "sites": [["In", "2a", 0.25, 0.25, 0.1874], ["In", "2b", 0.25, 0.75, 0.1285], ["In", "4e", 0.25, 0.0239, 0.6604], ["Ge", "2a", 0.25, 0.25, 0.8748], ["S", "2b", 0.25, 0.75, 0.7927], ["S", "4e", 0.25, -0.0035, 0.3605]], "relaxed_in": "r²SCAN+rVV10", "starting_structure": "a calculated one from the Alexandria database"}, "values": {"unscreened_plasma_energy_of_free_electrons_eV": 3.65, "least_unscreened_plasma_energy_over_polarisations_eV": 2.48, "polarisation_of_plasmon_and_onset": "along a", "lowest_plasmon_eV": 14.47, "interband_onset_eV": null, "reflectance_percent": {"450 nm": 37, "550 nm": 35, "633 nm": 36, "650 nm": 36}, "permittivity_at_633_nm": {"ε1": 6.1, "ε2": 8.8}, "interband_ε2": {"0.5 eV": 12, "0.75 eV": 5.7, "1 eV": 5.6, "1.25 eV": 6.0, "1.5 eV": 6.9, "2 eV": 8.5, "3 eV": 9.9, "5 eV": 8.5}, "colour_CIELAB": {"L*": 66, "a*": -1, "b*": -3, "C*": 3}, "sunlight_absorbed_by_an_opaque_piece_percent": 61, "daylight_through_a_10_nm_film_percent": 42, "width_of_hyperbolic_range_eV": 0.06, "absorption_of_a_small_sphere_in_water_um2_per_um3": {"400 to 700 nm": 14, "700 to 1350 nm": 7.9}, "mean_interband_ε2_from_800_to_2500_nm": 6.4}, "ground_state": {"method": "r²SCAN+rVV10", "program": "dft", "energy_above_hull_meV_per_atom": 125, "magnetic_order": "none"}, "notes_on_the_results": {"notes": ["The free electrons' plasma energy is 3.65 eV (5.0 along a, 2.5 along b and 2.9 along c). The plasmon is given for light polarised along a, where the crystal conducts best. That polarisation's ε₁ first rises through zero at 1.20 eV, but with an ε₂ of 7.0 that is too damped to count as a plasmon. The lowest zero that is sharp, or has little loss, is the plasmon at 14.47 eV.", "Up to 8 eV, the mean ε₂ of the transitions between bands has a local peak of 11 at 2.6 eV. For light polarised along a, the ε₂ of the transitions between bands is already over 1 at 0.3 eV, the lowest energy that is looked at, so no onset is given. A clear window, in which it stays under 1 just above the plasmon, is looked for only where the plasmon lies under 5 eV.", "At 633 nm, by axis, ε is 1.7 + 11i along a, 8.9 + 4.8i along b and 7.7 + 11i along c. Depending on the polarisation, it reflects 41% along a, 29% along b and 38% along c, a contrast of 12 points.", "Between 0.5 and 5 eV, a small sphere of it in water absorbs with its most prominent peak at 1.10 eV, where its cross-section for each volume is 12 μm² per μm³ and ε is −3.7 + 5.8i for the polarisation that absorbs most. By 5 eV that cross-section has risen further, to 53. The sphere's plasmon needs ε₁ near −3.5 and a small ε₂.", "From 1.00 eV to 1.06 eV the crystal is hyperbolic: ε₁ is negative for one polarisation and positive for another, and in both larger in size than ε₂. The loss matters least at 1.05 eV, where ε is −6.1 + 5.5i along a, 4.2 + 3.7i along b and 1.4 + 11i along c. Its lower end is set by the positive ε₁, and just beyond it ε is 3.6 + 3.7i along b. Its upper end is set by the negative ε₁, and just beyond it ε is −5.1 + 5.5i along a."]}, "run_times": {"this_property": ["r²SCAN+rVV10 single point with independent-particle optics (16 atoms, 144 k-points, 112 empty bands): 36 min on 16 vCPUs (AMD EPYC)."]}}